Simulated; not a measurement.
{"formula": "Ca2InSnN", "space_group": "P4/mmm", "property": "Bader charges", "method": {"name": "r²SCAN, with Bader's analysis of the density", "program": "our DFT code", "known_error": "In our tests on over 100 crystals, our DFT code's and VASP's mean charges of an element differed by 0.01 e in the median, and by about 0.3 e at most, in perchlorates, where our DFT code's match a calculation with all the electrons."}, "notes": ["A Bader charge is not an oxidation state: in a salt it's usually smaller, and in an alloy it also counts how the atoms share the space.", "Our own script averages the atoms' charges, and gives any maximum of the density on a bond between two like atoms of a non-metal or metalloid to those atoms.", "Electrons between the atoms, as in an electride, count as an atom's unless the density has a maximum there.", "The values leave out spin–orbit coupling."], "structure": {"cell": {"a": 4.824, "c": 4.672}, "sites": [["Ca", "2e", 0, 0.5, 0.5], ["In", "1a", 0, 0, 0], ["Sn", "1c", 0.5, 0.5, 0], ["N", "1b", 0, 0, 0.5]], "relaxed_in": "r²SCAN", "starting_structure": "a calculated one from the Alexandria database"}, "values": {"mean_charges_e": {"Ca": 1.38, "In": 0.46, "Sn": -1.5, "N": -1.72}, "mean_basin_volumes_Å3": {"Ca": 13.6, "In": 23.6, "Sn": 41.8, "N": 16.0}}, "ground_state": {"method": "r²SCAN", "program": "our DFT code", "energy_above_hull_meV_per_atom": 86, "magnetic_order": "none"}, "run_times": {"this_property": ["Our DFT code, r²SCAN single point with Bader charges (5 atoms, 800 k-points): 26 s on 4 vCPUs (Intel Xeon)."]}}